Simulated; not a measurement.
{"formula": "CaMg30CoO32", "space_group": "P4/mmm", "property": "magnetic ground state among collinear orders", "method": {"name": "r²SCAN+U (U = 2.3 eV on Co)", "program": "dft", "known_error": "On oxides and halides with a U in our tests, it told rightly whether a magnet has a net moment or is an antiferromagnet in 158 of 184, missed measured ordered moments by 0.3 μB on average, and gave an order to 10 of 11 that really have none. Its competing phases and elements may have used any of our builds. Put on one zero, their energies agreed within 0.13 meV per atom in nine of ten, but about one magnetic run in fifty ended in another state."}, "notes": ["The moments are spins alone, and a site's is that within a sphere whose radius is about 0.4 of its atom's shortest bond.", "A label such as O2 counts that element's sites, in the structure's order.", "In our tests on oxides, the gap in r²SCAN with a U missed measured ones by 0.5 eV on average, and was about as often too wide as too narrow."], "caution": "Some of these results are doubtful; see the notes after them.", "structure": {"cell": {"a": 8.459, "c": 8.46}, "sites": [["Ca", "1a", 0, 0, 0], ["Mg", "1b", 0, 0, 0.5], ["Mg", "1d", 0.5, 0.5, 0.5], ["Mg", "2e", 0, 0.5, 0.5], ["Mg", "2f", 0, 0.5, 0], ["Mg", "4j", 0.2531, 0.2531, 0], ["Mg", "4k", 0.2504, 0.2504, 0.5], ["Mg", "8s", 0.2531, 0, 0.253], ["Mg", "8t", 0.2504, 0.5, 0.2503], ["Co", "1c", 0.5, 0.5, 0], ["O", "2g", 0, 0, 0.2626], ["O", "2h", 0.5, 0.5, 0.2536], ["O", "4i", 0, 0.5, 0.2523], ["O", "4l", 0.2625, 0, 0], ["O", "4m", 0.2521, 0, 0.5], ["O", "4n", 0.2492, 0.5, 0], ["O", "4o", 0.2504, 0.5, 0.5], ["O", "8r", 0.2502, 0.2502, 0.2497]], "relaxed_in": "r²SCAN+U (U = 2.3 eV on Co)", "starting_structure": "a calculated one from the Materials Project"}, "values": {"magnetic_order": "ferromagnetic", "kind_of_order_is_decided_in_this_method": false, "net_moment_μB_per_formula_unit": 3.0, "magnetisation_T": 0.058, "site_moments_μB": {"Co": 2.61, "O2": 0.04, "O6": 0.04}}, "ground_state": {"method": "r²SCAN+U", "program": "dft", "energy_above_hull_meV_per_atom": 17}, "notes_on_the_results": {"notes": ["The magnetic order is undecided, since the lowest states are too close to rank with confidence. One of them has opposed spins and no net moment, and the values are for another. The spins lie 8.5 Å or more apart and hardly couple, so they would be paramagnetic at all but the lowest temperatures.", "This is the lowest state found from seven collinear starts. With the full k-points, and relaxed only where that promised a gain, the best other state, in which the share of Co–Co pairs that are opposed is all at 8.46 Å, lies within 0.1 meV per Co of it.", "The electrons with a U may settle in several states, and this is the lowest that a search found in this cell. The orbitals with a U have less symmetry than the starting structure, and the atoms were free to follow. A run that starts from free atoms' orbitals, with high parallel spins, ends instead in a metal. That lies 15 meV per atom above the lowest state that a search of the orbitals finds, with both on a starting guess that a learned potential had relaxed and DFT hadn't."]}}